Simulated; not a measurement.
{"formula": "CaBe2As2", "space_group": "P-3m1", "property": "band gap under pressure", "method": {"name": "r²SCAN, from cells of slightly less and more volume with the shape and atoms relaxed, at 0 K", "program": "dft", "known_error": "In our tests of r²SCAN on nine mostly stiff crystals without moments, the gap's dE/d ln V was on average 1.0 eV from the measured one and its dE/dP 7 meV per GPa, though a soft crystal's error per GPa can be many times that."}, "caution": "Some of these results are doubtful; see the notes after them.", "values": {"gap_slope_with_pressure_meV_per_GPa": -17.0, "gap_slope_with_log_volume_eV": 1.28, "least_direct_gap_slope_with_log_volume_eV": 0.9, "hydrostatic_bulk_modulus_GPa": 75.3}, "structure": {"cell": {"a": 3.873, "c": 6.788}, "sites": [["Ca", "1a", 0, 0, 0], ["Be", "2d", "1/3", "2/3", 0.3766], ["As", "2d", "1/3", "2/3", 0.7193]], "relaxed_in": "r²SCAN", "starting_structure": "a calculated one from the Materials Project"}, "ground_state": {"method": "r²SCAN", "program": "dft", "energy_above_hull_meV_per_atom": 0, "band_gap_eV": 0.97, "magnetic_order": "none"}, "notes_on_the_results": {"notes": ["With 2% less and more volume (steps of 0.02 in ln V), and the shape and atoms relaxed, the pressure changes by +1.57 and −1.45 GPa, which is a bulk modulus of 75.3 GPa. Each 1% of volume changes a by 0.33% and c by 0.34%.", "The r²SCAN gap changes by −27 meV when squeezed and by +24 meV when stretched, so dE/d ln V is 1.28 eV and dE/dP is −17.0 meV per GPa.", "The least direct gap changes by −22 meV when squeezed and by +14 meV when stretched, so its dE/d ln V is 0.90 eV and its dE/dP is −11.9 meV per GPa. The two sides differ, so that slope is rough.", "A slope of under 1 eV in the volume is within the method's error, so even its sign is unsure.", "The remaining notes are on the crystal's structure and ground state.", "At its size, the gap in r²SCAN is typically 20 to 40% too narrow, by our tests, and can be under half the real one."]}, "run_times": {"this_property": ["r²SCAN relaxation in a fixed cell, 5 runs (5 atoms, 450 k-points): from 9 s (1 step) to 14 s (4 steps) on 4 vCPUs (AMD EPYC), summing to 54 s.", "r²SCAN single point with band energies, 3 runs (5 atoms, bands at 52 k-points): from 6 s (288 k-points) to 7 s (320 k-points) on 4 vCPUs (AMD EPYC), summing to 19 s.", "Together these used 4.9 vCPU-minutes."]}}